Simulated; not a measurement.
{"formula": "Ga3AlSb4", "space_group": "P-43m", "property": "point defect", "of": {"defect": "Mg on Al's site"}, "method": {"name": "HSE06 supercell at one k-point, with the atoms held where r²SCAN+rVV10 left them after a search in PBEsol, and corrected for its size", "program": "VASP 6.6.1, with our DFT code for the band gap and the permittivities, and pydefect 0.10.1 for the correction", "known_error": "Only two deep acceptors' levels were checked, which were 0.06 and 0.13 eV deeper than measured."}, "notes": ["Charges from +1 to −1 were calculated, in a supercell of 48 atoms whose images lie 10.6 Å apart. There, at one mean-value k-point, away from Γ, VASP relaxed six defect structures with PBEsol, and then, with r²SCAN+rVV10, the best at each charge that the defect held. A relaxation stops, often at its first step in the second functional, once it is predicted to gain under 4 meV more in the first or 8 meV in the second, and that gain is counted. One that runs out of steps may have up to 50 meV left. The size correction (after Kumagai and Oba) uses a static permittivity of 14.8.", "Only the nearest neighbours are listed, so longer bonds may be left out.", "A shallow level's depth isn't the hybrid's own, since the model takes its mass and permittivity from the study in r²SCAN.", "The remaining notes are on the crystal's structure and ground state.", "Without spin–orbit coupling, a narrow gap in r²SCAN+rVV10 of a compound of Sb, Te, Hg or Tl can be too wide as well as too narrow.", "With spin–orbit coupling a gap in r²SCAN+rVV10 is usually too narrow, so it needn't be nearer the real one than the gap without."], "caution": "Some of these results are doubtful; see the notes after them.", "structure": {"cell": {"a": 6.119}, "sites": [["Ga", "3c", 0, 0.5, 0.5], ["Al", "1a", 0, 0, 0], ["Sb", "4e", 0.2507, 0.2507, 0.2507]], "relaxed_in": "r²SCAN+rVV10", "starting_structure": "an ordered model of a disordered alloy, made by putting other elements into a structure from the Materials Project or the Crystallography Open Database and relaxing it with the learned potential PET-OMat"}, "values": {"host_band_gap_eV": 1.06, "stable_charges": [0, -1], "transition_levels": [{"charges": "0/-1", "above_valence_band_eV": 0.02, "below_conduction_band_eV": 1.04, "kind": "shallow acceptor"}]}, "ground_state": {"method": "r²SCAN+rVV10", "program": "our DFT code", "energy_above_hull_meV_per_atom": 2, "magnetic_order": "none"}, "notes_on_the_results": {"notes": ["VASP then ran HSE06 on two of the defect's structures and on the perfect cell, with the atoms held. Those are the states that were stable in r²SCAN or might become so, and the hybrid hasn't tested any other charge. The valence-band top is the perfect cell's highest level, moved by r²SCAN's step from its k-point to the true top, and the gap of 1.1 eV is HSE06's by our DFT code. These values leave out spin–orbit coupling, which narrows the ground state's gap by 0.22 eV.", "As the Fermi level rises through the gap, the defect's charge goes from 0 to −1. (0/−1) is shallow: no deeper state of its hole was found, and a hydrogen-like model with a calculated band mass of 0.37 free-electron masses binds it by roughly 0.023 eV. No positive state was found to be stable in the gap.", "Counting from the valence-band top, the study from r²SCAN+rVV10's energies, in the same gap, has (0/−1) shallow, about 0.023 eV from the valence-band top by a hydrogen-like model.", "At a charge of −1, it has 4 Sb at 2.73 Å, where Al had 4 Sb at 2.66 Å.", "In HSE06 some of the charge is in a band at a charge of 0, so that state is left out.", "These further numbers aren't settled. A state at a charge of 0 isn't counted, since some of the charge is in a band. If it is counted, then by HSE06's own states, at 0 and −1, (0/−1) lies 0.33 eV inside the valence band. The energy of so spread a hole depends on the cell. At its one k-point, the perfect crystal's highest filled level lies 0.69 eV below the valence-band top, and the hole gains up to 0.10 eV by exchange with itself."]}, "run_times": {"this_property": ["Our DFT code, r²SCAN single point, 2 runs (8 atoms): 6 s (54 k-points) and 10 s (256 k-points) on 4 vCPUs (AMD EPYC).", "Our DFT code, r²SCAN single point with band energies, 3 runs (8 atoms, 5×5×5 k-mesh): from 6 s (bands at 4 k-points) to 12 s (bands at 36 k-points) on 4 vCPUs (AMD EPYC), summing to 27 s.", "Our DFT code, HSE06 single point with band energies (8 atoms, 5×5×5 k-mesh, bands at 2 k-points): 44 s on 16 vCPUs (AMD EPYC).", "Our DFT code, r²SCAN DFPT Γ-point phonons, permittivity and Born charges with their ground state (8 atoms, 256 k-points, 256-point k-mesh for the density and further k-points of its own for the field's response): 49 s on 16 vCPUs (AMD EPYC).", "pydefect, finite-size charge corrections, 6 runs: 2 to 3 s each on 4 vCPUs, summing to 15 s.", "Its runs, timed or not, include those on the perfect crystal, and the semilocal search for the defect's structures."]}}